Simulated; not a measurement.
{"formula": "Y3Cu2Si3", "space_group": "Cmcm", "property": "orbital make-up of the electronic states", "method": {"name": "r²SCAN, with Löwdin's projections of the states", "program": "our DFT code", "known_error": "In our tests on 61 crystals, our DFT code and VASP agreed within 0.05 eV on a centre and 1 point on a share nine times in ten, but another choice of orbitals often changes a share by 10 to 60% of itself, and typically moves a centre by 0.1 eV, or by 0.3 for an early metal's d and 0.7 for a metal's p."}, "notes": ["Our DFT code projects the states on free atoms' orbitals, made orthogonal by Löwdin's method, and our own script averages over energy, so counts and shares are approximate.", "A shell's centre is the mean energy of the middle 80% of its filled states, over all its element's atoms, and its marks are the means around their 10% and 90% points. Its count includes its share of the bonds, so a formally empty shell has one too.", "Energies are from the Fermi level, and states are counted down to −12 eV, or −17 for Y 4d and Si 3p. A shell may have gaps between its marks, so its centre is a mean and needn't be a level. Weight in a distant band can pull a mark far out, and the centre too.", "Densities of states are of both spins, and are converged to about 5%, except beside narrow peaks and in dips. Those at the Fermi level are averaged over about 0.1 eV, so beside a steep edge they take in its tail.", "The rest of the states lies in shells that aren't named, such as most elements' outer s, or in no orbital, as between the atoms. Most metals' empty p shells aren't projected on, so their neighbours' counts and shares take in part of that weight.", "The d shell of Y is wide enough to take in part of the neighbours' states, so its weight in the filled states and at the Fermi level can be too high."], "structure": {"cell": {"a": 4.06, "b": 10.551, "c": 14.651}, "sites": [["Y", "4c", 0, 0.0725, 0.25], ["Y", "8f", 0, 0.3596, 0.0958], ["Cu", "8f", 0, 0.3502, 0.617], ["Si", "4c", 0, 0.7873, 0.25], ["Si", "8f", 0, 0.0807, 0.0553]], "relaxed_in": "r²SCAN", "starting_structure": "a calculated one from the Alexandria database"}, "values": {"filled_shells": {"Y 4d": {"electrons_per_atom": 2.1, "centre_eV": -2.41, "lower_mark_eV": -6.9, "upper_mark_eV": -0.2}, "Cu 3d": {"electrons_per_atom": 9.7, "centre_eV": -3.78, "lower_mark_eV": -4.4, "upper_mark_eV": -2.8}, "Si 3p": {"electrons_per_atom": 3.3, "centre_eV": -2.82, "lower_mark_eV": -5.5, "upper_mark_eV": -1.0}}, "states_at_the_fermi_level_per_eV_per_atom": 0.57, "mean_states_per_eV_per_atom_in_ranges_from_the_fermi_level": {"−1.5 to 0 eV": 0.49, "−0.3 to 0 eV": 0.56, "0 to 0.3 eV": 0.67, "0 to 1.5 eV": 0.42}, "shares_at_the_fermi_level_percent": {"Y 4d": 68, "Si 3p": 13, "Cu 3d": 4, "the rest": 15}, "states_at_the_fermi_level_per_eV_per_atom_of_its_element": {"Y 4d": 1.04, "Cu 3d": 0.1, "Si 3p": 0.19}}, "ground_state": {"method": "r²SCAN", "program": "our DFT code", "energy_above_hull_meV_per_atom": 54, "magnetic_order": "none"}, "notes_on_the_results": {"notes": ["Within 1.5 eV of the Fermi level the density of states, per eV and atom and averaged over about 0.1 eV, is highest (0.77) at the lower end of that range. Within 1.5 eV of the Fermi level it is lowest (0.21) at −0.40 eV."]}, "run_times": {"this_property": ["Our DFT code, r²SCAN single point with density of states (16 atoms, 243 k-points, 1,445-point k-mesh for the density of states): 45 s on 16 vCPUs (AMD EPYC)."]}}